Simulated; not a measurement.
{"formula": "C20H17N3O3", "space_group": "P1", "property": "electric field gradients and quadrupole couplings", "method": {"name": "r²SCAN+rVV10", "program": "dft", "known_error": "In our tests on 74 crystals, 83 quadrupole couplings of various elements lay typically 10% from the measured ones, and within 25% four times in five, though small ones can be far off."}, "notes": ["The gradients are for atoms at rest. Vzz is the tensor's principal value of largest size. A coupling is the size of eQVzz/h, for the isotope's tabulated quadrupole moment Q (Stone, IAEA, INDC(NDS)-0833, 2021). A site's number counts its element's sites in the structure's order.", "Our tests had no ²H, and no ¹⁴N in a molecule. Where water or a CH₃, NH₃ or NH₄ group turns, a measured coupling is an average, and can be far smaller.", "The remaining notes are on the crystal's structure and ground state.", "In a crystal of molecules, the gap in r²SCAN+rVV10 was typically 35 to 45% narrower than by G₀W₀ in our tests."], "caution": "Some of these results are doubtful; see the notes after them.", "values": {"sites": {"C1": {"Vzz_1e21_V_per_m2": -2.6, "asymmetry": 0.14}, "C2": {"Vzz_1e21_V_per_m2": 3.1, "asymmetry": 0.09}, "C3": {"Vzz_1e21_V_per_m2": 2.5, "asymmetry": 0.42}, "C4": {"Vzz_1e21_V_per_m2": 3.63, "asymmetry": 0.03}, "C5": {"Vzz_1e21_V_per_m2": 3.09, "asymmetry": 0.07}, "C6": {"Vzz_1e21_V_per_m2": 2.31, "asymmetry": 0.39}, "C7": {"Vzz_1e21_V_per_m2": 3.19, "asymmetry": 0.05}, "C8": {"Vzz_1e21_V_per_m2": 3.01, "asymmetry": 0.15}, "C9": {"Vzz_1e21_V_per_m2": 3.0, "asymmetry": 0.21}, "C10": {"Vzz_1e21_V_per_m2": 3.06, "asymmetry": 0.12}, "C11": {"Vzz_1e21_V_per_m2": 2.98, "asymmetry": 0.26}, "C12": {"Vzz_1e21_V_per_m2": -1.91, "asymmetry": 0.69}, "C13": {"Vzz_1e21_V_per_m2": 3.95, "asymmetry": 0.29}, "C14": {"Vzz_1e21_V_per_m2": 2.78, "asymmetry": 0.12}, "C15": {"Vzz_1e21_V_per_m2": -2.07, "asymmetry": 0.46}, "C16": {"Vzz_1e21_V_per_m2": 3.04, "asymmetry": 0.1}, "C17": {"Vzz_1e21_V_per_m2": 2.53, "asymmetry": 0.66}, "C18": {"Vzz_1e21_V_per_m2": 2.94, "asymmetry": 0.08}, "C19": {"Vzz_1e21_V_per_m2": 2.62, "asymmetry": 0.16}, "C20": {"Vzz_1e21_V_per_m2": -2.69, "asymmetry": 0.34}, "H1": {"Vzz_1e21_V_per_m2": 2.78, "asymmetry": 0.06, "isotope": "2H", "quadrupole_coupling_size_MHz": 0.192, "highest_NQR_line_MHz": 0.147}, "H2": {"Vzz_1e21_V_per_m2": 2.84, "asymmetry": 0.05, "isotope": "2H", "quadrupole_coupling_size_MHz": 0.196, "highest_NQR_line_MHz": 0.15}, "H3": {"Vzz_1e21_V_per_m2": 2.8, "asymmetry": 0.07, "isotope": "2H", "quadrupole_coupling_size_MHz": 0.194, "highest_NQR_line_MHz": 0.149}, "H4": {"Vzz_1e21_V_per_m2": 2.92, "asymmetry": 0.06, "isotope": "2H", "quadrupole_coupling_size_MHz": 0.202, "highest_NQR_line_MHz": 0.154}, "H5": {"Vzz_1e21_V_per_m2": 2.94, "asymmetry": 0.05, "isotope": "2H", "quadrupole_coupling_size_MHz": 0.203, "highest_NQR_line_MHz": 0.155}, "H6": {"Vzz_1e21_V_per_m2": 2.95, "asymmetry": 0.06, "isotope": "2H", "quadrupole_coupling_size_MHz": 0.204, "highest_NQR_line_MHz": 0.156}, "H7": {"Vzz_1e21_V_per_m2": 2.88, "asymmetry": 0.07, "isotope": "2H", "quadrupole_coupling_size_MHz": 0.199, "highest_NQR_line_MHz": 0.153}, "H8": {"Vzz_1e21_V_per_m2": 2.83, "asymmetry": 0.06, "isotope": "2H", "quadrupole_coupling_size_MHz": 0.195, "highest_NQR_line_MHz": 0.149}, "H9": {"Vzz_1e21_V_per_m2": 2.66, "asymmetry": 0.09, "isotope": "2H", "quadrupole_coupling_size_MHz": 0.184, "highest_NQR_line_MHz": 0.142}, "H10": {"Vzz_1e21_V_per_m2": 2.84, "asymmetry": 0.06, "isotope": "2H", "quadrupole_coupling_size_MHz": 0.196, "highest_NQR_line_MHz": 0.15}, "H11": {"Vzz_1e21_V_per_m2": 2.9, "asymmetry": 0.07, "isotope": "2H", "quadrupole_coupling_size_MHz": 0.2, "highest_NQR_line_MHz": 0.154}, "H12": {"Vzz_1e21_V_per_m2": 2.8, "asymmetry": 0.07, "isotope": "2H", "quadrupole_coupling_size_MHz": 0.194, "highest_NQR_line_MHz": 0.148}, "H13": {"Vzz_1e21_V_per_m2": 2.49, "asymmetry": 0.09, "isotope": "2H", "quadrupole_coupling_size_MHz": 0.172, "highest_NQR_line_MHz": 0.133}, "H14": {"Vzz_1e21_V_per_m2": 2.83, "asymmetry": 0.05, "isotope": "2H", "quadrupole_coupling_size_MHz": 0.196, "highest_NQR_line_MHz": 0.149}, "H15": {"Vzz_1e21_V_per_m2": 1.89, "asymmetry": 0.2, "isotope": "2H", "quadrupole_coupling_size_MHz": 0.131, "highest_NQR_line_MHz": 0.105}, "H16": {"Vzz_1e21_V_per_m2": 2.86, "asymmetry": 0.06, "isotope": "2H", "quadrupole_coupling_size_MHz": 0.197, "highest_NQR_line_MHz": 0.151}, "H17": {"Vzz_1e21_V_per_m2": 2.86, "asymmetry": 0.07, "isotope": "2H", "quadrupole_coupling_size_MHz": 0.198, "highest_NQR_line_MHz": 0.152}, "O1": {"Vzz_1e21_V_per_m2": 21.1, "asymmetry": 0.95, "isotope": "17O", "quadrupole_coupling_size_MHz": 13.1, "highest_NQR_line_MHz": 3.48}, "O2": {"Vzz_1e21_V_per_m2": 21.1, "asymmetry": 0.97, "isotope": "17O", "quadrupole_coupling_size_MHz": 13.1, "highest_NQR_line_MHz": 3.48}, "O3": {"Vzz_1e21_V_per_m2": 22.2, "asymmetry": 0.61, "isotope": "17O", "quadrupole_coupling_size_MHz": 13.7, "highest_NQR_line_MHz": 3.87}, "N1": {"Vzz_1e21_V_per_m2": 0.42, "asymmetry": 0.33, "Vzz_axis": "towards a neighbouring O", "isotope": "14N", "quadrupole_coupling_size_MHz": 0.205, "highest_NQR_line_MHz": 0.171}, "N2": {"Vzz_1e21_V_per_m2": -6.01, "asymmetry": 0.11, "Vzz_axis": "at 84° to its shortest bond (to C)", "isotope": "14N", "quadrupole_coupling_size_MHz": 2.97, "highest_NQR_line_MHz": 2.31}, "N3": {"Vzz_1e21_V_per_m2": 4.01, "asymmetry": 0.97, "Vzz_axis": "at 87° to the line to its nearest atom, an H", "isotope": "14N", "quadrupole_coupling_size_MHz": 1.98, "highest_NQR_line_MHz": 1.97}}}, "structure": {"cell": {"a": 5.413, "b": 8.821, "c": 9.292, "alpha": 68.12, "beta": 79.55, "gamma": 82}, "sites": [["C", "1a", 0, 0, 0], ["C", "1a", 0.0194, 0.1778, 0.5335], ["C", "1a", 0.1089, 0.2613, -0.0042], ["C", "1a", 0.1073, 0.6894, 0.535], ["C", "1a", 0.134, 0.6894, 0.3832], ["C", "1a", 0.2113, 0.9865, 0.8944], ["C", "1a", 0.271, 0.7725, 0.5732], ["C", "1a", 0.3204, 0.2471, 0.8903], ["C", "1a", 0.3204, 0.7738, 0.2697], ["C", "1a", 0.3717, 0.1115, 0.8418], ["C", "1a", 0.4539, 0.861, 0.4598], ["C", "1a", 0.4765, 0.864, 0.306], ["C", "1a", 0.6031, 0.2211, 0.2283], ["C", "1a", 0.6027, 0.3679, 0.4094], ["C", "1a", 0.6715, 0.952, 0.1864], ["C", "1a", 0.6967, 0.3965, 0.5255], ["C", "1a", 0.7159, 0.2441, 0.3545], ["C", "1a", 0.9066, 0.3013, 0.5879], ["C", "1a", 0.9241, 0.1487, 0.4175], ["C", "1a", 0.9527, 0.1332, 0.0512], ["H", "1a", -0.0397, 0.6248, 0.6237], ["H", "1a", 0.0113, 0.6212, 0.3541], ["H", "1a", 0.0684, 0.3652, 0.0342], ["H", "1a", 0.1821, 0.1032, 0.5818], ["H", "1a", 0.2522, 0.8813, 0.8584], ["H", "1a", 0.2565, 0.7675, 0.6925], ["H", "1a", 0.3457, 0.7711, 0.1524], ["H", "1a", 0.4503, 0.3424, 0.8463], ["H", "1a", 0.4108, 0.1845, 0.2711], ["H", "1a", 0.5417, 0.1034, 0.7622], ["H", "1a", 0.44, 0.4419, 0.3604], ["H", "1a", 0.5828, 0.9229, 0.4918], ["H", "1a", 0.5946, 0.3372, 0.129], ["H", "1a", 0.6062, 0.4929, 0.5675], ["H", "1a", 0.8032, 0.7799, 0.0721], ["H", "1a", 0.9811, 0.3228, 0.6787], ["H", "1a", 1.0123, 0.0505, 0.3773], ["O", "1a", 0.6516, 0.5446, 0.8684], ["O", "1a", 0.7453, 0.7941, 0.8118], ["O", "1a", 0.7751, 0.6121, 0.0448], ["N", "1a", 0.7231, 0.6513, 0.9056], ["N", "1a", 0.743, 0.1003, 0.1656], ["N", "1a", 0.8196, 0.8924, 0.0848]], "relaxed_in": "r²SCAN+rVV10", "starting_structure": "a measured one from the Crystallography Open Database"}, "ground_state": {"method": "r²SCAN+rVV10", "program": "dft", "energy_above_hull_meV_per_atom": 275, "magnetic_order": "none"}, "notes_on_the_results": {"notes": ["By Löwdin's projections, N1's p orbital along the axis of Vzz holds 0.98 electrons, and the two across it 1.07 each on average; N2's p orbital along the axis of Vzz holds 1.48 electrons, and the two across it 1.19 each on average; N3's p orbital along the axis of Vzz holds 1.17 electrons, and the two across it 1.40 each on average. These counts move charge from anions to cations, so they compare only between sites with like neighbours, and to about 0.03 electron. In our tests such counts followed large changes of a gradient, but not always those of about 10%.", "Where the asymmetry is near 1, Vzz's sign and axis say little.", "The remaining notes are on the crystal's structure and ground state.", "Its volume ends 10% smaller than in the measured structure from which it began. The calculation leaves out thermal and zero-point expansion."]}, "run_times": {"this_property": ["r²SCAN+rVV10 single point with electric field gradients (43 atoms, 112 k-points): 29 s on 16 vCPUs (AMD EPYC).", "r²SCAN+rVV10 single point (43 atoms, 112 k-points): 38 s on 16 vCPUs (AMD EPYC).", "Together these used 18 vCPU-minutes."]}}